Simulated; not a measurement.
{"formula": "W3Cr3B4", "space_group": "Amm2", "property": "altermagnetism and spin splitting", "method": {"name": "r²SCAN", "program": "dft", "known_error": "Its classing of a given order agreed with a second analysis for all 137 antiferromagnets in our tests, so it is as sure as the calculated order and structure."}, "notes": ["The values leave out spin–orbit coupling.", "The remaining notes are on the crystal's structure and ground state.", "r²SCAN puts the magnetic metals Cr, Fe and Co too low in energy beside many of their compounds, so one that has been made can seem unstable, most of all where that element is among its competing phases.", "r²SCAN can give a metal moments that are too large, or that the real one lacks, and can choose the wrong order."], "values": {"is_altermagnet": false, "largest_spin_moment_within_a_sphere_μB": 1.76}, "structure": {"cell": {"a": 3.117, "b": 8.132, "c": 8.082}, "sites": [["W", "2a", 0, 0, 0], ["W", "4d", 0, 0.1774, 0.3268], ["Cr", "2a", 0, 0, 0.65], ["Cr", "4e", 0.5, 0.2486, 0.5758], ["B", "2b", 0.5, 0, 0.2107], ["B", "2b", 0.5, 0, 0.4482], ["B", "4e", 0.5, 0.112, 0.8183]], "relaxed_in": "r²SCAN", "starting_structure": "a calculated one from the Alexandria database"}, "ground_state": {"method": "r²SCAN", "program": "dft", "energy_above_hull_meV_per_atom": 17, "magnetic_order": "antiferromagnetic"}, "notes_on_the_results": {"notes": ["In the calculated order, spins are parallel out to 3.12 Å, and opposed in all of the Cr1–Cr1 pairs at 5.73 Å and in none at 6.23 Å. That leaves out the Cr atoms with smaller moments. An element's sites are numbered as they come in the structure. The real crystal's pattern can be another.", "It isn't an altermagnet, since a translation takes one spin's atoms to the other's, which makes the two spins' bands the same at every k-point. None of the orders that were searched is one."]}}